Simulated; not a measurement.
{"formula": "Am(SO4)2·4H2O", "space_group": "Fddd", "property": "electric field gradients and quadrupole couplings", "method": {"name": "r²SCAN+rVV10", "program": "dft", "known_error": "In our tests on 74 crystals, none a known magnet or with a U, 83 quadrupole couplings lay typically 10% from the measured ones, but small ones can be far off, and in four salts with nearly degenerate d orbitals Fe's Mössbauer splittings were mostly 1.6 to 3 times too large."}, "notes": ["The gradients are for atoms at rest. Vzz is the tensor's principal value of largest size. A coupling is the size of eQVzz/h, for the isotope's tabulated quadrupole moment Q (Stone, IAEA, INDC(NDS)-0833, 2021). A site's number counts its element's sites in the structure's order.", "Spin–orbit coupling is left out, which can move the gradients at and beside Am. In our tests it moved some heavy elements' by next to nothing, and Bi's in Bi₂Se₃ by over half.", "Our tests had no ²H. Where water or a CH₃, NH₃ or NH₄ group turns, a measured coupling is an average, and can be far smaller.", "The remaining notes are on the crystal's structure and ground state.", "Nearly all the compounds of Am from which the hull is built are copies of like elements' compounds, so a missing competing phase is likelier than usual.", "A partly filled 5f shell has several states in r²SCAN, and a calculation can end in one that is up to 0.1 eV per atom above the lowest, with another gap and another ranking of the magnetic orders. In our tests against measurement, r²SCAN bound trivalent americium too weakly, by about 0.8 eV for each Am atom, and tetravalent by 0.4. So it can make americium divalent where it really isn't.", "r²SCAN puts the filled 5f levels of americium too high and the empty ones too low, so the real gap may be much wider than r²SCAN's, as it was by 1.5 to 2 eV in our tests of three dioxides.", "r²SCAN+rVV10 can choose the wrong magnetic order, or give one to a crystal that really has none."], "caution": "The crystal's structure or ground state is in some doubt; see the notes after the results.", "structure": {"origin_choice": 2, "cell": {"a": 5.518, "b": 12.139, "c": 26.384}, "sites": [["Am", "8a", 0.125, 0.125, 0.125], ["H", "32h", 0.0539, -0.0002, 0.305], ["H", "32h", 0.1276, 0.35, 0.9801], ["S", "16g", 0.125, 0.125, 0.4285], ["O", "32h", 0.0932, 0.3601, 0.7097], ["O", "32h", 0.106, 0.0265, 0.8548], ["O", "32h", 0.1017, 0.3185, 0.304]], "relaxed_in": "r²SCAN+rVV10", "starting_structure": "a guess, made by putting other elements into another crystal's structure, with its cell estimated from like compounds, by learned potentials and a fit to DFT's volumes"}, "values": {"sites": {"Am": {"Vzz_1e21_V_per_m2": null}, "H1": {"Vzz_1e21_V_per_m2": 3.49, "asymmetry": 0.14, "isotope": "2H", "quadrupole_coupling_size_MHz": 0.241, "highest_NQR_line_MHz": 0.189}, "H2": {"Vzz_1e21_V_per_m2": 3.26, "asymmetry": 0.15, "isotope": "2H", "quadrupole_coupling_size_MHz": 0.225, "highest_NQR_line_MHz": 0.177}, "S": {"Vzz_1e21_V_per_m2": -1.75, "asymmetry": 0.67, "isotope": "33S", "quadrupole_coupling_size_MHz": 2.93, "highest_NQR_line_MHz": 1.57}, "O1": {"Vzz_1e21_V_per_m2": 13.2, "asymmetry": 0.16, "Vzz_axis": "towards a neighbouring S", "isotope": "17O", "quadrupole_coupling_size_MHz": 8.18, "highest_NQR_line_MHz": 2.44}, "O2": {"Vzz_1e21_V_per_m2": 14.0, "asymmetry": 0.15, "Vzz_axis": "towards a neighbouring S", "isotope": "17O", "quadrupole_coupling_size_MHz": 8.67, "highest_NQR_line_MHz": 2.59}, "O3": {"Vzz_1e21_V_per_m2": -13.9, "asymmetry": 0.61, "isotope": "17O", "quadrupole_coupling_size_MHz": 8.61, "highest_NQR_line_MHz": 2.43}}}, "ground_state": {"method": "r²SCAN+rVV10", "program": "dft", "energy_above_hull_meV_per_atom": 10, "magnetic_order": "ferromagnetic", "kind_of_order_is_decided_in_this_method": false}, "notes_on_the_results": {"notes": ["In 10²¹ V/m², Vzz comes out as +51.0 (asymmetry 0.26) at Am. That isn't given as a value, since the f shell may be partly filled, and this calculation can't be relied on for which of its orbitals are filled.", "By Löwdin's projections, O1's p orbital along the axis of Vzz holds 1.44 electrons, and the two across it 1.77 each on average; O2's p orbital along the axis of Vzz holds 1.43 electrons, and the two across it 1.77 each on average; O3's p orbital along the axis of Vzz holds 1.90 electrons, and the two across it 1.56 each on average. These counts move charge from anions to cations, so they compare only between sites with like neighbours, and to about 0.03 electron. In our tests such counts followed large changes of a gradient, but not always those of about 10%.", "The gradients are those of the magnetic state, whose order, uneven filling of the orbitals or slight distortion can give a site a gradient or an asymmetry that the structure's symmetry forbids. Where it makes a site's atoms differ, the largest is given. Vzz runs from +3.14 to +3.26 at H2 and from −1.75 to −1.27 at S. An NQR line leaves out the hyperfine field of that order, which would split it.", "The remaining notes are on the crystal's structure and ground state.", "The ground state's moments on americium are the spins alone, without the orbital moments that spin–orbit coupling brings. The real moments on americium, and their order, may be quite different, or they may vanish.", "The magnetic order is undecided, since the lowest states are too close to rank with confidence.", "A distortion to a lower symmetry shifts atoms by up to 0.03 Å, which is averaged out in the structure that is given."]}, "run_times": {"this_property": ["r²SCAN+rVV10 single point with electric field gradients (92 atoms, 60 k-points, spin-polarised): 11 min on 16 vCPUs (Intel Xeon).", "r²SCAN+rVV10 single point (92 atoms, 60 k-points, spin-polarised): 15 min on 16 vCPUs (Intel Xeon).", "Together these used 6.9 vCPU-hours."]}}